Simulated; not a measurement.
{"formula": "TaNb2Ru5", "space_group": "Pbam", "property": "Mössbauer parameters", "of": {"nucleus": "99Ru"}, "method": {"name": "r²SCAN", "program": "dft", "known_error": "In our tests its isomer shifts missed 11 measured ones by 0.06 mm/s on average, of a range of 1.9."}, "notes": ["The parameters are for atoms at rest. Velocities are for the γ ray of 89.4 keV. The coupling is eQVzz, for the excited level's tabulated quadrupole moment Q of +231 mb (Stone, IAEA, INDC(NDS)-0833, 2021). A site's number counts its element's sites in the structure's order.", "The isomer shift is against Ru metal, from the density at the nucleus by a straight line that is fitted to the measured shifts of 11 sites. Four of those are complex ions, which we calculated in salts of our own choice. We haven't compared this nucleus's calculated couplings with measured ones.", "Spin–orbit coupling is left out, which can move the gradients at and beside Ta. In our tests it moved some heavy elements' by next to nothing, and Bi's in Bi₂Se₃ by over half.", "Where the asymmetry is near 1, the signs and Vzz's axis say little."], "caution": "Some of these results are doubtful; see the notes after them.", "values": {"sites": {"Ru1": {"isomer_shift_mm_per_s": -0.09, "quadrupole_coupling_mm_per_s": 0.43, "Vzz_1e21_V_per_m2": 5.49, "asymmetry": 0.74, "Vzz_axis": "at 44° to its shortest bond (to Ta)"}, "Ru2": {"isomer_shift_mm_per_s": -0.06, "quadrupole_coupling_mm_per_s": -0.4, "Vzz_1e21_V_per_m2": -5.21, "asymmetry": 0.3, "Vzz_axis": "towards a neighbouring Ru"}, "Ru3": {"isomer_shift_mm_per_s": -0.05, "quadrupole_coupling_mm_per_s": 0.38, "Vzz_1e21_V_per_m2": 4.88, "asymmetry": 0.99}}, "mean_isomer_shift_mm_per_s": -0.06}, "structure": {"cell": {"a": 5.408, "b": 10.487, "c": 4.3}, "sites": [["Ta", "2a", 0, 0, 0], ["Nb", "4h", 0.1502, 0.3569, 0.5], ["Ru", "2c", 0, 0.5, 0], ["Ru", "4g", 0.127, 0.7636, 0], ["Ru", "4h", 0.1751, 0.1081, 0.5]], "relaxed_in": "r²SCAN", "starting_structure": "a guess, made by putting other elements into another crystal's structure, and relaxing or resizing it with learned potentials"}, "ground_state": {"method": "r²SCAN", "program": "dft", "energy_above_hull_meV_per_atom": 0, "magnetic_order": "none"}, "notes_on_the_results": {"notes": ["At Ru3 the asymmetry is so near 1 that the quadrupole coupling and Vzz have no sign.", "By Löwdin's projections, Ru1's d orbitals hold 7.32 electrons, and dxy + dx²−y² − (dxz + dyz)/2 − dz² is +0.04, with z along the axis of Vzz; Ru2's d orbitals hold 7.28 electrons, and dxy + dx²−y² − (dxz + dyz)/2 − dz² is −0.03, with z along the axis of Vzz; Ru3's d orbitals hold 7.34 electrons, and dxy + dx²−y² − (dxz + dyz)/2 − dz² is −0.06, with z along the axis of Vzz. These counts move charge from anions to cations, so they compare only between sites with like neighbours, and to about 0.03 electron. A positive imbalance makes Vzz more positive, but uneven p orbitals, which aren't counted, often outweigh it."]}, "run_times": {"this_property": ["r²SCAN single point with electric field gradients, 2 runs (16 atoms): 14 s (378 k-points) and 33 s (792 k-points) on 16 vCPUs (AMD EPYC).", "r²SCAN single point (16 atoms, 378 k-points): 19 s on 16 vCPUs (AMD EPYC).", "Together these used 18 vCPU-minutes."]}}